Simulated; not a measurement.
{"formula": "TlCaRhF6", "space_group": "Imma", "property": "relaxed structure and formation energy", "method": {"name": "r²SCAN", "program": "our DFT code", "known_error": "On oxides and halides in our tests, it missed measured formation enthalpies by 0.07 eV per atom and volumes by 1% on average. Its competing phases and elements may have used any of our builds. Put on one zero, their energies agreed within 0.13 meV per atom in nine of ten, but about one magnetic run in fifty ended in another state."}, "notes": ["A learned potential took the relaxation's first steps, and DFT finished it. No distortion of lower symmetry was looked for, except any that an order of spins or orbitals brings, so the crystal may be unstable against one.", "The values with spin–orbit coupling rest on a further run, with no atom moved. All the others leave it out. In our tests on six compounds, our DFT code and VASP differed by 0.01 eV per atom on average in the coupling's effect on the formation energy.", "The hull is built from a list of measured and predicted phases of these elements, in the same method. Most of those were relaxed by a learned potential and then loosely by DFT, which in a few left the potential's cell as it was.", "In our tests the cohesive energies of 22 transition metals missed by 0.4 eV per atom on average, and a compound carries its elements' errors in proportion.", "Without spin–orbit coupling, which lowers free atoms of Tl, Pb, Bi and Po, the cohesive energy is too high.", "A label such as F1 counts that element's sites, in the structure's order.", "The formation energy is relative to hcp Tl, fcc Ca, fcc Rh and F₂ molecules.", "Our list of phases has no other structure of this formula, so none was compared.", "In our tests on compounds of Rh, Ir, Pd, Pt or Au with oxygen or a halogen, the gap in r²SCAN was typically 30 to 50% narrower than HSE06's, which may itself be too wide."], "values": {"formation_energy_eV_per_atom": -2.615, "energy_above_hull_meV_per_atom": 65, "cohesive_energy_eV_per_atom": 4.27, "band_gap_eV": 1.68, "gap_is_direct": false, "least_direct_gap_eV": 1.71, "density_g_per_cm3": 4.73, "volume_Å3_per_atom": 17.99, "magnetic_order": "none", "formation_energy_with_spin_orbit_eV_per_atom": -2.595, "band_gap_with_spin_orbit_eV": 1.65, "least_direct_gap_with_spin_orbit_eV": 1.69, "dimensions_of_bonding": 3, "is_polar": false, "nearest_neighbours_Å": {"Rh–F": 1.97, "Ca–F": 2.21, "Tl–F": 2.52}, "neighbours": {"Tl": "1 F at 2.52 Å [4 more F at 3.27 Å]", "Ca": "6 F (2 at 2.21 and 4 at 2.23 Å) [CaF₆ octahedron, angles 81 to 99°]", "Rh": "6 F (4 at 1.97 and 2 at 1.99 Å) [RhF₆ octahedron, angles 85 to 95°]", "F1": "2 Rh at 1.99 Å (138° apart)", "F2": "2 Ca at 2.21 Å (121° apart) and 1 Tl at 2.52 Å", "F3": "1 Rh at 1.97 Å and 1 Ca at 2.23 Å"}, "shortest_distances_of_other_pairs_Å": {"Rh–Rh": 3.71, "Ca–Ca": 3.85, "Ca–Rh": 3.9}, "lowest_mixture_of_other_formulas": [{"formula": "TlRhF4", "space_group": "C2/c", "share_of_atoms": 0.667, "formation_energy_eV_per_atom": -1.897, "structure_is_from": "OQMD"}, {"formula": "CaF2", "space_group": "Fm-3m", "share_of_atoms": 0.333, "formation_energy_eV_per_atom": -4.245, "structure_is_from": "the Materials Project"}], "energy_above_that_mixture_meV_per_atom": 65}, "structure": {"cell": {"a": 7.422, "b": 7.699, "c": 11.334}, "sites": [["Tl", "4e", 0, 0.25, 0.6818], ["Ca", "4a", 0, 0, 0], ["Rh", "4c", 0.25, 0.25, 0.25], ["F", "4e", 0, 0.25, 0.3126], ["F", "4e", 0, 0.25, 0.904], ["F", "16j", 0.2094, 0.0614, 0.1352]], "relaxed_in": "r²SCAN", "before_relaxation": {"source": "a calculated one from the Alexandria database", "space_group": "Imma", "cell": {"a": 7.572, "b": 7.856, "c": 11.295}, "sites": [["Tl", "4e", 0, 0.25, 0.6726], ["Ca", "4a", 0, 0, 0], ["Rh", "4c", 0.25, 0.25, 0.25], ["F", "4e", 0, 0.25, 0.3111], ["F", "4e", 0, 0.25, 0.903], ["F", "16j", 0.2139, 0.0623, 0.132]]}}, "notes_on_the_results": {"notes": ["Through its 6 F, Ca shares corners with 2 Ca (Ca–F–Ca 121°) and 4 Rh. Through its 6 F, Rh shares corners with 4 Ca and 2 Rh (Rh–F–Rh 138°). That count leaves out Tl.", "No moments survive from a start with parallel spins.", "The band gap is indirect, from a point near k = (0, 0.27, 1) to Γ. The least direct gap lies at the zone-boundary point k = (0, 0.5, 0.5). Here k is in the reciprocal axes of the conventional cell."]}, "run_times": {"relaxation_and_ground_state": ["The learned potential PET-MAD, first guess at the structure, which DFT may not use (18 atoms): 15 s on 4 vCPUs (AMD EPYC).", "Our DFT code, r²SCAN single point, 2 runs (18 atoms, 3×3×3 k-mesh): 13 s and 22 s (spin-polarised) on 4 vCPUs (Intel Xeon).", "Our DFT code, r²SCAN relaxation (18 atoms, 3×3×3 k-mesh, 7 steps): 23 s on 4 vCPUs (Intel Xeon).", "Our DFT code, r²SCAN relaxation (18 atoms, 5×5×5 k-mesh, 2 steps): 12 s on 16 vCPUs (Intel Xeon).", "Our DFT code, r²SCAN single point with band energies (18 atoms, 3×3×3 k-mesh, bands at 57 k-points): 8 s on 16 vCPUs (Intel Xeon).", "Our DFT code, r²SCAN single point with band energies (18 atoms, 3×3×3 k-mesh, bands at 31 k-points): 23 s on 4 vCPUs (Intel Xeon).", "Our DFT code, r²SCAN+SOC single point with band energies (18 atoms, 3×3×3 k-mesh, bands at 10 k-points): 16 s on 16 vCPUs (Intel Xeon).", "Together these used 16 vCPU-minutes."]}}